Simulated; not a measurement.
{"formula": "SrIn3", "space_group": "Pmmn", "property": "optical response and colour of a metal", "method": {"name": "r²SCAN", "program": "dft", "known_error": "In our tests on 21 metals, its reflectance near 633 nm missed the measured one by 4 percentage points in the median, but by 19 to 28 in copper, TiN and AuAl₂, and in an earlier test by 38 in VN."}, "notes": ["The spectrum is that of independent particles, without local fields or spin–orbit coupling. The free electrons' damping isn't calculated, but taken as 0.1 eV. The transitions between bands are smeared by 0.1 eV, and their lifetimes, which would smooth peaks and dips, are left out.", "A reflectance is a flat surface's at normal incidence, and the colour is that of its mirror reflection in daylight. They and ε are means over polarisations. The film is free-standing and has that mean ε, and the sunlight is AM1.5G. The sphere is far smaller than the wavelength, and a value for a range is a mean over photon energy. The dip is the lowest clear local minimum from 390 to 750 nm, and its place is only rough.", "The lowest plasmon is taken as the first energy at which ε₁ rises through zero with an ε₂ under 2, or under 5 if that zero is sharp. The strongest peak of energy loss can lie far higher. Over 8 eV ε₁ often grazes zero, so the plasmon can be many eV wide, and another zero could have counted. Its energy hasn't been tested against measurement."], "values": {"unscreened_plasma_energy_of_free_electrons_eV": 4.74, "least_unscreened_plasma_energy_over_polarisations_eV": 1.79, "polarisation_of_plasmon_and_onset": "along b", "lowest_plasmon_eV": 10.85, "interband_onset_eV": null, "reflectance_percent": {"450 nm": 65, "550 nm": 64, "633 nm": 64, "650 nm": 64}, "permittivity_at_633_nm": {"ε1": -4.0, "ε2": 25}, "dip_in_reflectance": {"wavelength_nm": 600, "reflectance_percent": 63}, "interband_ε2": {"0.5 eV": 51, "0.75 eV": 55, "1 eV": 33, "1.25 eV": 29, "1.5 eV": 26, "2 eV": 24, "3 eV": 15, "5 eV": 2.8}, "plasmonic_quality_−ε1/ε2_at_633_nm": 0.16, "colour_CIELAB": {"L*": 84, "a*": -1, "b*": -1, "C*": 1}, "sunlight_absorbed_by_an_opaque_piece_percent": 34, "daylight_through_a_10_nm_film_percent": 17, "width_of_hyperbolic_range_eV": 0.38, "absorption_of_a_small_sphere_in_water_um2_per_um3": {"400 to 700 nm": 12, "700 to 1350 nm": 3.3}, "mean_interband_ε2_from_800_to_2500_nm": 39}, "structure": {"origin_choice": 2, "cell": {"a": 4.841, "b": 6.672, "c": 7.248}, "sites": [["Sr", "2a", 0.25, 0.25, 0.0891], ["In", "2b", 0.25, 0.75, 0.2546], ["In", "4e", 0.25, 0.5177, 0.6368]], "relaxed_in": "r²SCAN", "starting_structure": "a calculated one from the Alexandria database"}, "ground_state": {"method": "r²SCAN", "program": "dft", "energy_above_hull_meV_per_atom": 52, "magnetic_order": "none"}, "notes_on_the_results": {"notes": ["The free electrons' plasma energy is 4.74 eV (5.0 along a, 6.2 along b and 1.8 along c). The plasmon is given for light polarised along b, where the crystal conducts best. With the transitions between bands, the lowest plasmon lies at 10.85 eV, where that polarisation's ε₁ rises through zero and ε₂, with the free electrons' part, is 0.22.", "Up to 8 eV, the mean ε₂ of the transitions between bands has a local peak of 61 at 0.6 eV. For light polarised along b, the ε₂ of the transitions between bands is already over 1 at 0.3 eV, the lowest energy that is looked at, so no onset is given. A clear window, in which it stays under 1 just above the plasmon, is looked for only where the plasmon lies under 5 eV.", "At 633 nm, by axis, ε is −15 + 28i along a, −10 + 16i along b and 13 + 30i along c. Depending on the polarisation, it reflects 70% along a, 65% along b and 56% along c, a contrast of 15 points by the unrounded values.", "The absorption of a small sphere of it in water has no strong, clear peak between 0.5 and 5 eV, but rises to 164 μm² per μm³ by 5 eV. The sphere's plasmon needs ε₁ near −3.5 and a small ε₂.", "From 0.86 eV to 1.24 eV the crystal is hyperbolic: ε₁ is negative for one polarisation and positive for another, and in both larger in size than ε₂. The loss matters least at 0.96 eV, where ε is −26 + 51i along a, −48 + 43i along b and 23 + 17i along c. Its lower end is set by the negative ε₁, and just beyond it ε is −60 + 61i along b. Its upper end is set by the positive ε₁, and just beyond it ε is 22 + 23i along c.", "The remaining notes are on the crystal's structure and ground state.", "Another structure of this formula, one from Alexandria in space group Cmcm, lies 13 meV per atom below the crystal."]}, "run_times": {"this_property": ["r²SCAN single point with independent-particle optics (8 atoms, 240 k-points, 60-point k-mesh for the optics, 124 bands, k·p interpolation between the k-points): 2.1 min on 4 vCPUs (Intel Xeon)."]}}